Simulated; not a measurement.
{"formula": "CaLaAsS", "space_group": "R3m", "property": "effective masses", "method": {"name": "r²SCAN+rVV10 without spin–orbit coupling or phonons, as the bare bands' conductivity masses, averaged over each edge's carriers at 300 K", "program": "The DFT code and BoltzTraP2 26.3.1", "known_error": "In our tests against HSE06 with spin–orbit coupling, r²SCAN's mean masses were 8% off for the electrons of 12 semiconductors and 13% off for the holes of nine, which were mostly too light."}, "notes": ["A carrier's mass is the harmonic mean over directions.", "The distance to the next band is the least at one k-point, among the states within 0.1 eV of the edge.", "Spin–orbit coupling splits a degenerate valence top, and can make the holes' density-of-states mass lighter.", "Coordinates of k are in the reciprocal axes of the conventional cell."], "caution": "The crystal's structure or ground state is in some doubt; see the notes after the results.", "structure": {"cell": {"a": 4.251, "c": 20.374}, "sites": [["Ca", "3a", 0, 0, 0], ["La", "3a", 0, 0, 0.4983], ["As", "3a", 0, 0, 0.7497], ["S", "3a", 0, 0, 0.2511]], "relaxed_in": "r²SCAN+rVV10", "starting_structure": "a calculated one from the Alexandria database"}, "values": {"electron_mass_mₑ": 0.36, "electron_masses_by_direction_mₑ": {"in the ab plane": 0.36, "along c": 0.34}, "electron_density_of_states_mass_mₑ": 0.94, "effective_density_of_conduction_states_at_300_K_per_cm3": 2.3e+19, "conduction_bottom_at": "zone-boundary point k = (0, 0.5, 1)", "distance_to_the_next_conduction_band_eV": 1.99, "hole_mass_mₑ": 0.86, "hole_masses_by_direction_mₑ": {"in the ab plane": 0.8, "along c": 1.0}, "hole_density_of_states_mass_mₑ": 1.3, "effective_density_of_valence_states_at_300_K_per_cm3": 3.9e+19, "valence_top_at": "Γ", "distance_to_the_next_valence_band_eV": 0.0}, "ground_state": {"method": "r²SCAN+rVV10", "program": "dft", "energy_above_hull_meV_per_atom": 94, "magnetic_order": "none"}, "notes_on_the_results": {"notes": ["Two bands meet at the valence top, to within 5 meV.", "The remaining notes are on the crystal's structure and ground state.", "At its size, the gap in r²SCAN+rVV10 is typically 20 to 40% too narrow, by our tests, and can be under half the real one."]}, "run_times": {"this_property": ["r²SCAN+rVV10 single point with band energies, 6 runs (4 atoms, 242 k-points): from 5 s (bands at 58 k-points) to 30 s (bands at 320 k-points) on 4 vCPUs (AMD EPYC), summing to 1.8 min.", "BoltzTraP2, band interpolation and Boltzmann transport (4 atoms, 4 bands, 735 irreducible k-points): 29 s on 4 vCPUs (Intel Xeon).", "Together these used 9.3 vCPU-minutes."]}}